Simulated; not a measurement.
{"formula": "Ag3NbO4", "space_group": "Pmn2_1", "property": "Bader charges", "method": {"name": "r²SCAN, with Bader's analysis of the density", "program": "our DFT code", "known_error": "In our tests on over 100 crystals, our DFT code's and VASP's mean charges of an element differed by 0.01 e in the median, and by about 0.3 e at most, in perchlorates, where our DFT code's match a calculation with all the electrons."}, "notes": ["A Bader charge is not an oxidation state: in a salt it's usually smaller, and in an alloy it also counts how the atoms share the space.", "Our own script averages the atoms' charges, and gives any maximum of the density on a bond between two like atoms of a non-metal or metalloid to those atoms.", "The remaining notes are on the crystal's structure and ground state.", "r²SCAN puts Cu's and Ag's filled d levels too high, so such a compound's gap is typically 0.8 to 1.5 eV too narrow, and can close."], "caution": "The crystal's structure or ground state is in some doubt; see the notes after the results.", "values": {"mean_charges_e": {"Ag": 0.64, "Nb": 2.67, "O": -1.14}, "mean_basin_volumes_Å3": {"Ag": 19.2, "Nb": 11.7, "O": 15.3}}, "structure": {"cell": {"a": 7.294, "b": 6.641, "c": 5.384}, "sites": [["Ag", "2a", 0, 0.1925, 0], ["Ag", "4b", 0.1957, 0.1795, 0.4944], ["Nb", "2a", 0, 0.7019, 0.4383], ["O", "2a", 0, 0.4389, 0.5427], ["O", "2a", 0, 0.7101, 0.1], ["O", "4b", 0.2131, 0.8355, 0.5501]], "relaxed_in": "r²SCAN", "starting_structure": "a calculated one from the Alexandria database"}, "ground_state": {"method": "r²SCAN", "program": "our DFT code", "energy_above_hull_meV_per_atom": 90, "magnetic_order": "none"}, "notes_on_the_results": {"notes": ["The remaining notes are on the crystal's structure and ground state.", "Another structure of this formula, one built by analogy with a form of Ag₃VO₄, in space group C2/c, lies 35 meV per atom below the crystal."]}, "run_times": {"this_property": ["Our DFT code, r²SCAN single point with Bader charges (16 atoms, 160 k-points): 85 s on 4 vCPUs (Intel Xeon)."]}}